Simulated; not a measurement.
{"formula": "NiSO4", "space_group": "P2_1/m", "property": "phonon spectrum", "method": {"name": "harmonic phonons by finite displacements in r²SCAN+U+rVV10", "program": "The DFT code for the forces and phonopy 4.13 for the interpolation, with our own scripts for the force constants and sums", "known_error": "In our tests of r²SCAN on magnetic insulators, mostly with a U, the highest optical frequency at Γ, without any longitudinal shift, was typically 1% from the measured one and at worst 35% (17 crystals), and the entropy, which lacks the spins' part, up to 22% too low (4)."}, "notes": ["The force constants are from frozen waves at 8 distinct wavevectors, on a superlattice that is at least 9 Å across.", "The LO–TO splitting is from Born charges and ε∞ found by perturbation theory with PBEsol+U, on the crystal as relaxed in PBEsol+U, with a U of 6.2 eV on Ni, so the longitudinal modes and the highest frequency are less sure than the rest.", "The optical frequencies at Γ are without the shift of the longitudinal modes.", "The sums over the modes are given whether or not the crystal survives to each temperature, and leave out anharmonicity, thermal expansion and the spins' part.", "An instability between the calculated wavevectors could be missed, as could a weak one to a uniform strain.", "The Debye temperature is that of a Debye spectrum with the same mean frequency, and can lie far from the usual one, which rests on the sound waves.", "The dispersion's lines are in the reciprocal axes of the conventional cell, and run from Γ up to the wave that doubles the primitive cell. A point with * is interpolated, which is least sure for the lowest branches, and can make a real mode imaginary. At ζ = 0 the longitudinal modes have their shift for that direction. On a superlattice under 10 Å across, a low mode with * can be off by half or more, as one was in our test of HfVGe.", "Wavevectors q are in the reciprocal axes of the conventional cell.", "The remaining notes are on the crystal's structure and ground state.", "In our tests on oxides of divalent Mn or Ni, the gap in r²SCAN with a U was mostly too narrow, by up to 1.8 eV.", "r²SCAN+U+rVV10 can choose the wrong magnetic order, or give one to a crystal that really has none."], "caution": "Some of these results are doubtful; see the notes after them.", "values": {"has_imaginary_modes": false, "highest_frequency_cm-1": 1244, "optical_frequencies_at_gamma_cm-1": [122, 154, 169, 170, 194, 216, 221, 230, 246, 252, 297, 304, 304, 318, 346, 398, 435, 520, 535, 569, 575, 617, 638, 639, 660, 916, 918, 999, 1005, 1085, 1103, 1172, 1232], "highest_longitudinal_frequency_at_gamma_cm-1": 1244, "frequencies_at_zone_boundary_cm-1": {"q = (0, 0, 1/2)": [44, 61, 79, 109, 142, 163, 170, 207, 216, 228, 231, 238, 254, 291, 299, 304, 322, 353, 400, 436, 517, 540, 570, 578, 623, 639, 641, 654, 925, 938, 1004, 1018, 1091, 1124, 1195, 1202], "q = (0, 1/2, 0)": [57, 57, 105, 105, 139, 139, 184, 184, 197, 197, 256, 256, 273, 273, 304, 304, 352, 352, 419, 419, 528, 528, 572, 572, 638, 638, 660, 660, 917, 917, 1002, 1002, 1093, 1093, 1240, 1240], "q = (0, 1/2, 1/2)": [72, 72, 113, 113, 134, 134, 181, 181, 213, 213, 253, 253, 266, 266, 299, 299, 348, 348, 419, 419, 531, 531, 569, 569, 636, 636, 649, 649, 930, 930, 1010, 1010, 1097, 1097, 1211, 1211], "q = (1/2, 0, 0)": [84, 113, 116, 124, 134, 148, 154, 198, 208, 220, 230, 232, 258, 272, 274, 299, 328, 348, 439, 448, 526, 561, 562, 579, 622, 644, 645, 646, 916, 916, 1017, 1032, 1093, 1198, 1199, 1202], "q = (1/2, 0, 1/2)": [87, 91, 120, 134, 152, 156, 164, 199, 208, 218, 225, 247, 254, 267, 280, 299, 316, 339, 439, 450, 525, 558, 566, 579, 621, 637, 647, 647, 926, 928, 1026, 1053, 1110, 1149, 1191, 1206], "q = (1/2, 1/2, 1/2)": [93, 93, 132, 132, 154, 154, 174, 174, 204, 204, 244, 244, 260, 260, 294, 294, 321, 321, 443, 443, 545, 545, 566, 566, 635, 635, 645, 645, 927, 927, 1040, 1040, 1124, 1124, 1203, 1203], "q = (1/2, 1/2, 0)": [107, 107, 123, 123, 144, 144, 167, 167, 200, 200, 247, 247, 260, 260, 300, 300, 324, 324, 442, 442, 545, 545, 567, 567, 632, 632, 649, 649, 915, 915, 1025, 1025, 1126, 1126, 1216, 1216]}, "dispersion_cm-1": {"(ζ, 0, 0)": {"ζ = 0": [0, 0, 0, 122, 154, 169, 170, 197, 216, 221, 246, 252, 259, 302, 304, 304, 318, 372, 398, 450, 520, 535, 572, 575, 617, 639, 655, 660, 916, 918, 999, 1030, 1085, 1172, 1203, 1232], "ζ = 1/4*": [49, 77, 119, 121, 154, 163, 164, 169, 209, 218, 241, 254, 260, 275, 281, 306, 323, 361, 418, 451, 520, 551, 564, 579, 618, 643, 650, 654, 916, 917, 1009, 1031, 1089, 1180, 1201, 1222], "ζ = 1/2": [84, 113, 116, 124, 134, 148, 154, 198, 208, 220, 230, 232, 258, 272, 274, 299, 328, 348, 439, 448, 526, 561, 562, 579, 622, 644, 645, 646, 916, 916, 1017, 1032, 1093, 1198, 1199, 1202]}, "(0, ζ, 0)": {"ζ = 0": [0, 0, 0, 122, 154, 170, 176, 194, 216, 221, 230, 246, 252, 297, 304, 306, 346, 359, 398, 435, 520, 537, 569, 575, 638, 639, 658, 660, 916, 918, 999, 1005, 1085, 1103, 1232, 1244], "ζ = 1/4*": [27, 54, 61, 107, 152, 171, 171, 184, 201, 215, 246, 253, 255, 290, 304, 305, 348, 357, 405, 431, 522, 535, 570, 574, 638, 638, 659, 660, 916, 917, 1000, 1004, 1087, 1099, 1235, 1243], "ζ = 1/2": [57, 57, 105, 105, 139, 139, 184, 184, 197, 197, 256, 256, 273, 273, 304, 304, 352, 352, 419, 419, 528, 528, 572, 572, 638, 638, 660, 660, 917, 917, 1002, 1002, 1093, 1093, 1240, 1240]}, "(0, 0, ζ)": {"ζ = 0": [0, 0, 0, 122, 154, 169, 170, 199, 216, 221, 232, 246, 252, 297, 304, 304, 318, 350, 398, 437, 520, 535, 575, 577, 617, 639, 644, 660, 916, 934, 999, 1015, 1085, 1121, 1172, 1232], "ζ = 1/4*": [32, 39, 55, 115, 151, 168, 169, 203, 217, 222, 235, 237, 253, 298, 300, 302, 320, 352, 399, 437, 519, 538, 572, 578, 620, 639, 643, 657, 921, 936, 1001, 1017, 1088, 1122, 1179, 1221], "ζ = 1/2": [44, 61, 79, 109, 142, 163, 170, 207, 216, 228, 231, 238, 254, 291, 299, 304, 322, 353, 400, 436, 517, 540, 570, 578, 623, 639, 641, 654, 925, 938, 1004, 1018, 1091, 1124, 1195, 1202]}}, "density_of_states": {"bin_width_cm-1": 100, "percent_of_modes": [6, 16, 19, 8, 6, 11, 11, 0, 0, 6, 7, 5, 5]}, "mean_frequency_cm-1": 498, "mean_frequency_by_element_cm-1": {"Ni": 206, "S": 673, "O": 527}, "debye_temperature_of_the_mean_frequency_K": 955, "widest_gap_cm-1": 251, "branch_groups": [{"branches": 18, "range_cm-1": [0, 373], "kinetic_energy_percent": {"O": 55, "Ni": 32, "S": 12}}, {"branches": 2, "range_cm-1": [398, 453], "kinetic_energy_percent": {"O": 93}}, {"branches": 4, "range_cm-1": [517, 580], "kinetic_energy_percent": {"O": 89}}, {"branches": 4, "range_cm-1": [617, 663], "kinetic_energy_percent": {"O": 81, "S": 19}}, {"branches": 2, "range_cm-1": [914, 938], "kinetic_energy_percent": {"O": 86, "S": 14}}, {"branches": 2, "range_cm-1": [999, 1059], "kinetic_energy_percent": {"O": 69, "S": 31}}, {"branches": 4, "range_cm-1": [1085, 1244], "kinetic_energy_percent": {"O": 56, "S": 43}}], "zero_point_energy_meV_per_atom": 92.6, "vibrational_free_energy_meV_per_atom": {"50 K": 92, "100 K": 91, "200 K": 83, "298 K": 70, "600 K": -4, "1000 K": -152}, "vibrational_entropy_J_per_K_mol_atoms": {"50 K": 1.1, "100 K": 4.1, "200 K": 10.7, "298 K": 16.4, "600 K": 29.7, "1000 K": 41.2}, "isochoric_heat_capacity_J_per_K_mol_atoms": {"50 K": 2.4, "100 K": 6.6, "200 K": 12.5, "298 K": 16.1, "600 K": 21.4, "1000 K": 23.5}, "isochoric_specific_heat_at_298_K_J_per_g_K": 0.625, "mean_on_site_force_constant_N_per_m": {"Ni": 191, "S": 1188, "O": 364}, "rms_displacement_along_one_axis_at_298_K_Å": {"Ni": 0.092, "S": 0.081, "O": 0.099}, "rms_displacement_along_one_axis_at_0_K_Å": {"Ni": 0.044, "S": 0.041, "O": 0.058}, "rms_displacement_by_axis_at_298_K_Å": {"Ni": {"a": 0.075, "b": 0.08, "c": 0.112}, "S": {"a": 0.064, "b": 0.078, "c": 0.096}, "O": {"a": 0.087, "b": 0.095, "c": 0.112}}}, "measured": ["Measured on NiSO4 (Cmcm): heat capacity 97.68 J/(mol K) (298.15 K, evaluated compilation).", "Measured on NiSO4 (Cmcm): heat capacity 97.68 J/(mol K), or 16.28 J/(K·mol of atoms) (298.15 K, evaluated compilation).", "Measured on NiSO4 (Cmcm): heat capacity 97.7 J/(mol K) (298.15 K).", "Measured on NiSO4 (Cmcm): standard entropy 16.88 J/(K·mol of atoms) (298.15 K, evaluated compilation).", "Measured on NiSO4 (Cmcm): standard entropy 92 J/(mol K) (298.15 K).", "Measured on NiSO4 (Cmcm): standard entropy 92 J/(mol K), or 15.3 J/(K·mol of atoms) (298.15 K)."], "structure": {"cell": {"a": 4.548, "b": 6.551, "c": 4.669, "beta": 99.59}, "sites": [["Ni", "2a", 0, 0, 0], ["S", "2e", 0.3856, 0.25, 0.8233], ["O", "2e", 0.2809, 0.25, 0.1184], ["O", "2e", 0.718, 0.25, 0.857], ["O", "4f", 0.2638, 0.0602, 0.6845]], "relaxed_in": "r²SCAN+U+rVV10 (U = 2.4 eV on Ni)", "starting_structure": "a calculated one from the Open Quantum Materials Database"}, "ground_state": {"method": "r²SCAN+U+rVV10", "program": "dft", "energy_above_hull_meV_per_atom": 122, "magnetic_order": "antiferromagnetic"}, "notes_on_the_results": {"notes": ["The zone's boundary is listed only where a wave doubles the cell. The softest mode there has 41% of its kinetic energy on Ni, 40% on O and 19% on S, and moves the atoms mostly along b.", "The displacements are rough, since they rest on long waves that slide layers, chains or molecules past one another.", "The forces are those of its calculated antiferromagnetic order at 0 K.", "The remaining notes are on the crystal's structure and ground state.", "The crystal lies 122 meV per atom above another structure of this formula, a measured one (COD 2310561) in space group Cmcm."]}, "run_times": {"this_property": ["r²SCAN+U+rVV10 single point, 97 runs (spin-polarised): from 6 s (12 atoms, 64 k-points) to 38 s (24 atoms, 32 k-points) on 16 vCPUs, summing to 28 min.", "PBEsol+U single point (12 atoms, 60 k-points, spin-polarised): 12 s on 4 vCPUs (Intel Xeon).", "PBEsol+U relaxation, 3 runs (12 atoms, spin-polarised): from 5 s (60 k-points, 2 steps) to 15 s (224 k-points, 2 steps) on 16 vCPUs, summing to 32 s.", "PBEsol+U single point with band energies, 2 runs (12 atoms, 224 k-points, spin-polarised): 9 s (bands at 76 k-points) and 24 s (bands at 202 k-points) on 16 vCPUs.", "PBEsol+U DFPT permittivity and Born charges with their ground state (12 atoms, 60 k-points, further k-points of its own for the field's response, spin-polarised): 37 s on 16 vCPUs (Intel Xeon).", "phonopy, phonon spectrum and thermal properties from given force constants (12 atoms): 4 s on 4 vCPUs (AMD EPYC).", "phonopy, phonon density of states from given force constants (12 atoms): 2 s on 4 vCPUs (AMD EPYC).", "phonopy, phonon dispersion from given force constants (12 atoms): 1 s on 4 vCPUs (AMD EPYC).", "Together these used 7.9 vCPU-hours."]}}